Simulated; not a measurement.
{"formula": "Sc3Ni6P5", "space_group": "Pmmn", "property": "relaxed structure and formation energy", "method": {"name": "r²SCAN", "program": "dft", "known_error": "On compounds other than oxides and halides in our tests, it missed measured formation enthalpies by 0.06 eV per atom and volumes by 1.6% on average. Its competing phases and elements may have used any of our builds. Put on one zero, their energies agreed within 0.13 meV per atom in nine of ten, but about one magnetic run in fifty ended in another state."}, "notes": ["A learned potential took the relaxation's first steps, and DFT finished it. No distortion of lower symmetry was looked for, except any that an order of spins or orbitals brings, so the crystal may be unstable against one.", "The hull is built from a list of measured and predicted phases of these elements, in the same method. Most of those were relaxed by a learned potential and then loosely by DFT, which in a few left the potential's cell as it was.", "In our tests the cohesive energies of 22 transition metals missed by 0.4 eV per atom on average, and a compound carries its elements' errors in proportion.", "The states at the Fermi level are averaged over about 0.1 eV.", "A label such as Sc1 counts that element's sites, in the structure's order.", "The formation energy is relative to hcp Sc (ferromagnetic in r²SCAN, unlike the real metal; the moments lower that metal by about 40 meV per Sc atom), ferromagnetic fcc Ni and black P (measured enthalpies usually start from red P or else from white P, which lies higher).", "Our list of phases has no other structure of this formula, so none was compared."], "values": {"formation_energy_eV_per_atom": -1.031, "energy_above_hull_meV_per_atom": 26, "cohesive_energy_eV_per_atom": 5.1, "band_gap_eV": 0.0, "states_at_fermi_level_per_eV_per_atom": 0.54, "unenhanced_sommerfeld_coefficient_mJ_per_K2_per_mol_of_atoms": 1.26, "density_g_per_cm3": 5.8, "volume_Å3_per_atom": 13.12, "magnetic_order": "none", "dimensions_of_bonding": 3, "is_polar": false, "nearest_neighbours_Å": {"Ni–P": 2.2, "Sc–P": 2.74}, "neighbours": {"Sc1": "6 P (4 at 2.79 and 2 at 2.80 Å), 10 Ni at 2.82 to 3.06 Å and 2 Sc at 3.63 Å [distorted ScP₆ trigonal prism; 1 more P at 3.49 Å]", "Sc2": "6 P (2 at 2.74, 2 at 2.77 and 2 at 2.79 Å), 8 Ni at 2.77 to 3.27 Å and 3 Sc (1 at 3.56 and 2 at 3.63 Å) [ScP₆ trigonal prism; 2 more P at 3.53 to 3.58 Å]", "Ni1": "4 P at 2.28 Å, 2 Ni at 2.41 Å and 4 Sc (2 at 2.77 and 2 at 3.00 Å)", "Ni2 and Ni3": "4 P at 2.24 to 2.30 Å, 4 Ni at 2.55 to 2.63 Å and 4 Sc at 2.82 to 2.95 Å [NiP₄ tetrahedron, angles 108 to 114°]", "Ni4": "4 P (1 at 2.20, 1 at 2.23 and 2 at 2.29 Å), 1 Ni at 2.41 Å and 4 Sc (2 at 2.84 and 2 at 3.06 Å) [NiP₄ tetrahedron, angles 98 to 119°; 2 more Ni at 2.95 Å]", "P1": "4 Ni (2 at 2.25 and 2 at 2.28 Å) and 4 Sc at 2.74 Å", "P2": "5 Ni (1 at 2.23, 2 at 2.28 and 2 at 2.29 Å) and 3 Sc (2 at 2.79 and 1 at 2.80 Å)", "P3": "5 Ni at 2.20 to 2.30 Å and 4 Sc (2 at 2.77 and 2 at 2.79 Å)"}, "lowest_mixture_of_other_formulas": [{"formula": "ScNi3P2", "space_group": "C2/m", "share_of_atoms": 0.857, "formation_energy_eV_per_atom": -0.951, "structure_is_from": "Alexandria"}, {"formula": "ScP", "space_group": "Fm-3m", "share_of_atoms": 0.143, "formation_energy_eV_per_atom": -1.693, "structure_is_from": "the Materials Project"}], "energy_above_that_mixture_meV_per_atom": 26}, "structure": {"origin_choice": 2, "cell": {"a": 3.627, "b": 11.216, "c": 9.031}, "sites": [["Sc", "2a", 0.25, 0.25, 0.2442], ["Sc", "4e", 0.25, 0.5912, 0.256], ["Ni", "2b", 0.25, 0.75, 0.0206], ["Ni", "2b", 0.25, 0.75, 0.516], ["Ni", "4e", 0.25, 0.0798, 0.4934], ["Ni", "4e", 0.25, 0.5607, 0.8954], ["P", "2a", 0.25, 0.25, 0.6307], ["P", "4e", 0.25, 0.1275, 0.9744], ["P", "4e", 0.25, 0.5807, 0.6526]], "relaxed_in": "r²SCAN", "before_relaxation": {"source": "a calculated one from the Alexandria database", "space_group": "Pmmn", "origin_choice": 2, "cell": {"a": 3.651, "b": 11.322, "c": 9.037}, "sites": [["Sc", "2a", 0.25, 0.25, 0.2431], ["Sc", "4e", 0.25, 0.5908, 0.2564], ["Ni", "2b", 0.25, 0.75, 0.022], ["Ni", "2b", 0.25, 0.75, 0.5152], ["Ni", "4e", 0.25, 0.0804, 0.4936], ["Ni", "4e", 0.25, 0.56, 0.8981], ["P", "2a", 0.25, 0.25, 0.6345], ["P", "4e", 0.25, 0.1289, 0.9714], ["P", "4e", 0.25, 0.5809, 0.6535]]}}, "notes_on_the_results": {"notes": ["Through its 6 P, Sc1 shares edges with 4 Sc and 10 Ni, and corners with 8 Sc (Sc–P–Sc 136 to 143°) and 10 Ni. Through its 6 P, Sc2 shares faces with 2 Sc, edges with 2 Sc and 8 Ni, and corners with 6 Sc (Sc–P–Sc 136 to 143°) and 12 Ni. Through its 4 P, each Ni shares edges with 4 to 5 Sc and 3 to 4 Ni, and corners with 3 to 8 Sc and 6 to 10 Ni (Ni–P–Ni 105 to 145°).", "No lower state came from starting with parallel or opposed spins."]}, "run_times": {"relaxation_and_ground_state": ["The learned potential PET-OMat, first guess at the structure, which DFT may not use (28 atoms): 8 s on 4 vCPUs (AMD EPYC).", "r²SCAN single point, 2 runs (28 atoms): 36 s (80 k-points, light settings) and 84 s (32 k-points, spin-polarised) on 4 vCPUs (Intel Xeon).", "r²SCAN single point, 10 runs: from 16 s (28 atoms, 96 k-points, light settings) to 63 s (56 atoms, 48 k-points, spin-polarised, light settings) on 16 vCPUs, summing to 6.1 min.", "r²SCAN relaxation (28 atoms, 120 k-points, 6 steps): 28 s on 16 vCPUs (Intel Xeon).", "r²SCAN single point with band energies (28 atoms, 144 k-points, bands at 137 k-points): 67 s on 16 vCPUs (Intel Xeon).", "Together these used 2.2 vCPU-hours."]}}